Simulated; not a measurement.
{"formula": "MgZr2N", "space_group": "R3m", "property": "orbital make-up of the electronic states", "method": {"name": "r²SCAN, with Löwdin's projections of the states", "program": "our DFT code", "known_error": "In our tests on 61 crystals, our DFT code and VASP agreed within 0.05 eV on a centre and 1 point on a share nine times in ten, but another choice of orbitals often changes a share by 10 to 60% of itself, and typically moves a centre by 0.1 eV, or by 0.3 for an early metal's d and 0.7 for a metal's p."}, "notes": ["Our DFT code projects the states on free atoms' orbitals, made orthogonal by Löwdin's method, and our own script averages over energy, so counts and shares are approximate.", "A shell's centre is the mean energy of the middle 80% of its filled states, over all its element's atoms, and its marks are the means around their 10% and 90% points. Its count includes its share of the bonds, so a formally empty shell has one too.", "What a shell has below the lowest energy that is counted, as in the 2s bands of N, O and F, is left out, so its count can be short.", "Energies are from the Fermi level, and states are counted down to −12 eV. A shell may have gaps between its marks, so its centre is a mean and needn't be a level. Weight in a distant band can pull a mark far out, and the centre too.", "Densities of states are of both spins, and are converged to about 5%, except beside narrow peaks and in dips. Those at the Fermi level are averaged over about 0.1 eV, so beside a steep edge they take in its tail.", "The rest of the states lies in shells that aren't named, such as most elements' outer s, or in no orbital, as between the atoms. Most metals' empty p shells aren't projected on, so their neighbours' counts and shares take in part of that weight."], "values": {"filled_shells": {"Zr 4d": {"electrons_per_atom": 2.9, "centre_eV": -2.26, "lower_mark_eV": -5.7, "upper_mark_eV": -0.3}, "N 2p": {"electrons_per_atom": 4.0, "centre_eV": -5.34, "lower_mark_eV": -6.1, "upper_mark_eV": -4.2}}, "states_at_the_fermi_level_per_eV_per_atom": 0.56, "mean_states_per_eV_per_atom_in_ranges_from_the_fermi_level": {"−1.5 to 0 eV": 0.66, "−0.3 to 0 eV": 0.61, "0 to 0.3 eV": 0.55, "0 to 1.5 eV": 0.51}, "shares_at_the_fermi_level_percent": {"Zr 4d": 77, "N 2p": 4, "the rest": 19}, "states_at_the_fermi_level_per_eV_per_atom_of_its_element": {"Zr 4d": 0.87, "N 2p": 0.089}}, "structure": {"cell": {"a": 3.296, "c": 23.172}, "sites": [["Mg", "3a", 0, 0, 0], ["Zr", "3a", 0, 0, 0.2188], ["Zr", "3a", 0, 0, 0.4471], ["N", "3a", 0, 0, 0.8324]], "relaxed_in": "r²SCAN", "starting_structure": "a calculated one from the Alexandria database"}, "ground_state": {"method": "r²SCAN", "program": "our DFT code", "energy_above_hull_meV_per_atom": 74, "magnetic_order": "none"}, "notes_on_the_results": {"notes": ["Within 1.5 eV of the Fermi level the density of states, per eV and atom and averaged over about 0.1 eV, is highest (0.93) at −0.70 eV. It stays above half of that from −1.18 to +0.58 eV. Within 1.5 eV of the Fermi level it is lowest (0.44) at +0.65 eV."]}, "run_times": {"this_property": ["Our DFT code, r²SCAN single point with density of states (4 atoms, 13×13×13 k-mesh, 23×23×23 k-mesh for the density of states): 23 s on 16 vCPUs (AMD EPYC)."]}}